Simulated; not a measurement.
{"subject": "Segregation of Ta to the coincidence interface of Ru(0001) with O-terminated α-quartz SiO2(0001)", "series": ["Guests at the coincidence interface of Ru(0001) with O-terminated α-quartz SiO2(0001), in which the guest changes", "Ta at the interfaces of Ru (hcp), in which the other material or the faces that meet changes"], "method": "Plane-wave PAW r²SCAN, at a cutoff of 540 eV, with no spin–orbit coupling, zero-point energy or entropy. The periodic cell has 159 sites and one guest for every 0.82 nm² of the interface, 9.8 Å from its images. Its size is fixed, and its second interface, whose atoms are held, is 14.3 Å away across the Ru. The learned potential PET-MAD proposed forms at the interface from 41 starts. r²SCAN relaxed 7 of those forms, mostly the likeliest to be lowest. The perfect crystal, in a cell of 96 sites, was searched likewise. The starts had the guest both on sites and in holes, and an atom that it replaces goes to the perfect crystal. A guest beside a vacancy wasn't tried, and a large one may lie lower there. Nor was it tried on the sites of the SiO2 or inside that, where it may lie lower. Relaxations ran to 0.015 eV/Å, looser than the program's default, on 6 k-points with a Gaussian smearing of 0.25 eV. Each energy is a single point on 31 k-points, at a smearing of 0.15 eV, with a search for lower electronic states, extrapolated to no smearing. In those the program solves a few k-points and interpolates to the rest, which isn't its default, and the search's trials take a coarser mesh. The other cells' meshes are about as dense. The other methods are such single points on r²SCAN's lowest structures, scaled to their own volume of Ru: PBEsol (510 eV, lengths × 0.9954) and RPBE (510 eV, lengths × 1.0116). Neighbours are an element's atoms up to 1.25 times as far as its nearest. A segregation energy is a form's energy less that of the guest's lowest form in the perfect crystal, so a negative one means that the interface binds it. Whether the guest would dissolve or precipitate isn't tested.", "known_errors": "In our tests on 6 cases at interfaces, twice the area moved the lowest segregation energy by 0.04 eV on average (8% of the mean size, and at most 0.11 eV), and the change in the work of separation by 0.07 eV on average (8% of the mean size, and at most 0.18 eV). Harder searches on other potentials found a form over 0.05 eV lower, in the bulk or at the interface, in none of 20 random cases, and on the faces in 4 of 20. None of those tests had a compound wire or SiO2. ", "lab_check": "Too few measurements could be compared to pass or fail our segregation energies at interfaces. Against the only one, a loosely measured enthalpy at Al's interface with Al₂O₃, r²SCAN bound the guest too weakly, by 57% of the measured size.", "clean_interface": {"method": "r²SCAN", "surface_cells_of_wire_and_partner": [13, 4], "angle_between_their_shortest_lattice_vectors_deg": 13.9, "wire_strain_percent": 0, "partner_principal_strains_percent": [-0.9, -0.9], "wire_thickness_A": 14.3, "partner_thickness_A": 11.2, "wire_atoms_in_a_full_layer": 13, "wire_atoms_added_at_the_interface": 0, "wires_outer_layers": [{"atoms": 13, "spacing_from_the_partners_first_layer_A": 1.63}], "pairs_across_the_interface": {"Ru-O": {"shortest_A": 1.97, "within_2.54_A": {"pairs_per_nm2": 19.4, "mean_A": 2.16}}, "Ru-Si": {"shortest_A": 2.73, "within_3.08_A": {"pairs_per_nm2": 4.9, "mean_A": 2.97}}}, "work_of_parting_one_layer_within_the_wire_J_m2": 5.56, "bonds_that_the_partners_bare_face_formed_A": {"O-O": [1.61, 1.61, 1.61, 1.61]}, "found_by": "learned potentials' searches over translations and the number of the wire's atoms, with the lowest forms relaxed in r²SCAN. The orientation and termination were chosen, and the interface was kept sharp."}, "doubts": ["Some of these results are doubtful; see the notes after them."], "in_the_perfect_crystal": [{"form": "in place of Ru", "r²SCAN": {"site_without_the_guest": {"neighbours": "12 Ru at a mean 2.67 Å", "Voronoi_volume_A3": 13.5}, "guest_to_neighbours_A": {"Ru": [2.68, 2.68, 2.68, 2.68, 2.68, 2.68, 2.74, 2.74, 2.74, 2.74, 2.74, 2.74]}, "guest_Voronoi_volume_A3": 14.0, "largest_move_of_the_host_A": 0.03, "guest_Bader_charge_e": 1.4}}], "at_the_interface": [{"form": "interstitial, 1.3 Å from the plane, towards the SiO2", "such_places_per_nm2": 1.21, "r²SCAN": {"nearest_site_of_the_clean_cell_A": 1.81, "guest_to_neighbours_A": {"O": [1.88, 1.9, 2.02, 2.21], "Ru": [2.52, 2.73, 2.81]}, "guest_Voronoi_volume_A3": 11.3, "largest_move_of_the_host_A": 1.27, "guest_Bader_charge_e": 2.28, "segregation_energy_eV": -2.56}}, {"form": "in place of Ru, 0.8 Å from the plane", "such_places_per_nm2": 1.21, "r²SCAN": {"site_without_the_guest": {"neighbours": "2 O at a mean 2.36 Å and 9 Ru at a mean 2.67 Å", "Voronoi_volume_A3": 13.7}, "guest_off_that_site_A": 0.44, "guest_to_neighbours_A": {"O": [2.03, 2.04], "Ru": [2.61, 2.68, 2.7, 2.82, 2.87, 2.87, 2.89, 2.99, 3.0]}, "guest_Voronoi_volume_A3": 14.0, "largest_move_of_the_host_A": 0.25, "guest_Bader_charge_e": 1.8, "segregation_energy_eV": -2.2}}, {"form": "in place of Ru, 0.2 Å from the plane (the roomiest site)", "such_places_per_nm2": 1.21, "r²SCAN": {"site_without_the_guest": {"neighbours": "9 Ru at a mean 2.65 Å and 3 O at a mean 2.99 Å", "Voronoi_volume_A3": 15.0}, "guest_off_that_site_A": 0.71, "guest_to_neighbours_A": {"O": [2.07, 2.14, 2.17], "Ru": [2.66, 2.71, 2.73, 2.75, 2.94, 2.96, 3.08, 3.09, 3.17]}, "guest_Voronoi_volume_A3": 13.2, "largest_move_of_the_host_A": 0.95, "guest_Bader_charge_e": 1.97, "segregation_energy_eV": -2.2}}, {"form": "in place of Ru, 0.7 Å from the plane", "such_places_per_nm2": 1.21, "r²SCAN": {"site_without_the_guest": {"neighbours": "2 O at a mean 2.13 Å and 9 Ru at a mean 2.72 Å", "Voronoi_volume_A3": 12.9}, "guest_to_neighbours_A": {"O": [1.94, 2.06]}, "guest_Voronoi_volume_A3": 13.4, "largest_move_of_the_host_A": 0.63, "guest_Bader_charge_e": 1.86, "segregation_energy_eV": -2.17}}, {"form": "in place of Ru, 0.7 Å from the plane", "such_places_per_nm2": 1.21, "r²SCAN": {"site_without_the_guest": {"neighbours": "2 O at a mean 2.22 Å and 9 Ru at a mean 2.73 Å", "Voronoi_volume_A3": 13.4}, "guest_to_neighbours_A": {"O": [2.02, 2.1], "Ru": [2.65, 2.75, 2.76, 2.8, 2.84, 2.85, 2.88, 2.91, 2.93]}, "guest_Voronoi_volume_A3": 13.5, "largest_move_of_the_host_A": 0.22, "guest_Bader_charge_e": 1.8, "segregation_energy_eV": -1.94}}, {"form": "in place of Ru, 0.8 Å from the plane", "such_places_per_nm2": 1.21, "r²SCAN": {"site_without_the_guest": {"neighbours": "1 O at a mean 2.13 Å and 9 Ru at a mean 2.66 Å", "Voronoi_volume_A3": 13.9}, "guest_off_that_site_A": 0.47, "guest_to_neighbours_A": {"O": [2.0, 2.11], "Ru": [2.65, 2.74, 2.74, 2.79, 2.8, 2.88, 2.88, 2.9, 3.01]}, "guest_Voronoi_volume_A3": 13.6, "largest_move_of_the_host_A": 0.71, "guest_Bader_charge_e": 1.83, "segregation_energy_eV": -1.9}}, {"form": "in place of Ru, 0.8 Å from the plane (the tightest site)", "such_places_per_nm2": 1.21, "r²SCAN": {"site_without_the_guest": {"neighbours": "1 O at a mean 1.97 Å and 9 Ru at a mean 2.64 Å", "Voronoi_volume_A3": 12.4}, "guest_off_that_site_A": 0.56, "guest_to_neighbours_A": {"O": [1.9, 2.23]}, "guest_Voronoi_volume_A3": 13.6, "largest_move_of_the_host_A": 0.79, "guest_Bader_charge_e": 1.83, "segregation_energy_eV": -1.85}}], "lowest_form": {"segregation_energy_eV": {"r²SCAN": -2.56, "PBEsol": -2.08, "RPBE": -1.93}, "agreement": "The methods agree on the sign. In r²SCAN, PBEsol and RPBE the interface binds the guest. They span 0.63 eV, or 25% of the largest."}, "cohesion": {"method": "The cell is parted between its two materials by 13 Å of vacuum, with a dipole correction, and relaxed. The change in the work of separation is the guest's energy on the faces less that in its lowest form at the interface (Rice and Wang's measure), so a positive one strengthens it and a negative one embrittles it. This is ideal brittle parting, with no plasticity, and it matters only as far as the guest gathers there. r²SCAN relaxed 3 of the potential's forms on the faces. The two materials stay joined at the cell's second interface.", "lab_check": "This sort missed its lab check, of the sign of a guest's effect on adhesion. With the guest in the lowest form that counted on either face, r²SCAN (in some cases r²SCAN+rVV10) had the right sign in 12 of 13 cases where it lowers a measured adhesion, and in 6 of 11 where it raises one (3 of 11 before we found values on oxides' faces unsound, and stopped counting them). With the guest kept on the wire's face those were 9 of 13 and 9 of 11. Most of the measurements are loose, and a bare face can be far more reactive than a real one.", "doubts": ["The bare oxygen-rich face is far more reactive than a real one, and the lowest way of pairing its oxygens wasn't searched for.", "Some of these results are doubtful; see the notes after them."], "with_the_guest_on_the_face_of_the_wire": {"form": "in place of Ru, 2.0 Å beneath the outermost plane of the face of Ru", "r²SCAN": {"site_without_the_guest": {"neighbours": "12 Ru at a mean 2.66 Å", "Voronoi_volume_A3": 13.2}, "guest_to_neighbours_A": {"Ru": [2.59, 2.59, 2.59, 2.73, 2.73, 2.73, 2.73, 2.73, 2.73, 2.73, 2.73, 2.73]}, "guest_Voronoi_volume_A3": 13.8, "largest_move_of_the_host_A": 0.07, "guest_Bader_charge_e": 1.46, "change_in_work_function_eV": -0.07, "segregation_energy_eV": -0.43}, "change_in_work_of_separation_eV_per_guest": {"r²SCAN": 2.13, "PBEsol": 1.69, "RPBE": 1.54}, "at_this_coverage": {"r²SCAN": {"J_m2": 0.41, "percent_of_the_clean_work": 9.6}}, "agreement": "The methods agree on the sign. In r²SCAN, PBEsol and RPBE it raises the work of this parting, which may not be the easiest. They span 0.59 eV, or 28% of the largest."}, "with_the_guest_on_the_face_of_the_other_material": "No value is given. That parting may be the easier one.", "notes_on_the_results": {"doubts": ["So its faces are metastable, and the value of a guest that disturbs them is unsure by up to about 3.3 eV."]}}, "structure": {"about": "The lowest form at the interface, relaxed in r²SCAN, in Å, from the guest outwards. The interface is normal to z.", "cell": [[9.465, 2.342, 0.0], [-6.761, 7.026, 0.0], [0.334, -0.033, 25.426]], "atoms": "Ta 0.00 0.00 0.00; O -0.29 1.86 -0.15; O 1.65 0.19 0.94; O -1.90 -0.70 0.01; O -0.23 -1.76 1.32; Ru 1.28 -0.67 -2.07; Ru -1.58 -0.65 -2.14; Ru -0.10 1.76 -2.19; Si -1.76 -2.20 0.72; Si 2.79 -0.96 0.95; O 2.80 -1.53 -0.57; Si -0.80 3.10 0.83; O -1.69 2.21 1.86; Si 0.74 -2.01 2.66; O 2.23 -2.04 2.04; Ru -0.18 -2.97 -2.16; O -1.61 -3.31 -0.42; O 1.23 1.55 3.20; O 0.43 -0.84 3.71; Ru 2.62 1.73 -2.19; O 0.58 3.54 1.53; Ru -2.84 1.73 -2.20; Ru -0.08 0.13 -4.19; O -2.72 -2.59 1.94; Si 1.64 2.98 2.61; Si -3.16 1.87 2.41; O -3.15 0.40 3.07; O 4.20 -0.38 1.40; Si 0.81 0.58 4.40; Ru 2.63 -2.95 -2.19; Ru 3.93 -0.66 -2.21; Ru -2.78 -2.99 -2.20; O 3.11 2.86 1.95; O 0.27 -3.41 3.23; Ru -4.22 -0.57 -2.10; O -4.24 1.86 1.21; Ru 1.29 4.08 -2.20; O -4.85 -0.41 -0.13; Ru 1.26 -2.20 -4.21; Ru -1.44 -2.19 -4.21; Ru 2.62 0.16 -4.22; Ru 1.28 2.48 -4.19; Ru -2.80 0.16 -4.21; Ru -1.45 2.49 -4.21; O -0.50 1.16 5.14; Si -5.44 0.88 0.65; O 1.48 3.98 3.85; O -3.41 2.97 3.56; Si -3.90 -0.36 4.29; O 2.04 0.39 5.43; Si 5.28 -0.52 2.58; O 5.24 -2.87 -0.08; O -1.83 -2.99 4.87; Si -0.66 -4.01 4.42; O 3.09 -1.93 4.94; O -2.82 -0.64 5.45; Ru 3.97 -2.19 -4.23; Ru -5.55 1.75 -2.22; O 4.99 0.57 3.73; O 5.11 -2.01 3.19; Ru -4.13 2.49 -4.23; Ru 5.29 -2.98 -2.14; Ru 1.28 -0.64 -6.33; Ru -1.43 -0.63 -6.33; Ru -0.07 1.71 -6.34; O -1.52 3.59 5.33; O -6.37 1.72 -0.38; Si 4.20 -2.86 4.25; Si -1.97 -1.87 6.05; Si -0.81 2.40 6.14; O -0.51 -1.49 6.57; Ru 5.32 0.17 -4.19; Si 2.81 -0.86 6.12; Ru -5.48 0.15 -4.21; Ru -0.07 -2.97 -6.35; O -5.13 0.53 4.86; Ru 2.63 1.71 -6.35; Ru -2.77 1.70 -6.36; O 0.61 2.91 6.69; Ru 2.63 -2.97 -6.35; Ru 3.99 -0.63 -6.34; Ru -2.79 -2.98 -6.33; Ru -4.13 -0.64 -6.34; Ru 1.28 4.04 -6.34; O 1.93 -1.47 7.30; O -1.77 1.98 7.36; O 4.25 -0.47 6.74; Si 0.45 -1.72 7.87; O -4.22 2.22 6.62; Ru 6.66 -2.21 -4.20; O -2.75 -2.41 7.34; Si -5.54 1.48 6.10; Ru -6.85 2.51 -4.24; Ru -0.05 0.13 -8.46; Ru -5.48 1.71 -6.35; Si 1.68 2.94 7.88; Ru 5.34 -2.98 -6.34; Ru 1.30 -2.20 -8.46; Ru -1.41 -2.21 -8.46; Si -3.28 2.33 7.90; Ru 2.65 0.14 -8.47; Ru 1.30 2.48 -8.46; Ru -2.76 0.14 -8.47; Ru -1.40 2.48 -8.47; O 0.11 -0.55 8.97; O -6.50 2.70 5.68; O 1.65 1.63 8.87; O 0.34 -3.12 8.66; Si 5.27 -0.34 7.97; O -6.29 0.60 7.21; Ru 4.00 -2.20 -8.47; Ru -4.11 2.48 -8.47; O -3.62 1.16 9.01; O 1.41 4.22 8.81; O 3.44 -3.31 8.71; Ru 5.35 0.14 -8.47; Ru -5.46 0.13 -8.48; O 4.69 0.82 8.99; Ru 1.32 -0.65 -10.60; Ru -1.38 -0.66 -10.60; O 5.54 -1.56 9.04; Ru -0.03 1.69 -10.59; Ru -1.01 -0.71 10.66; Ru 0.38 1.66 10.65; Ru 1.58 -0.70 10.66; Ru -0.03 -2.99 -10.60; Ru 6.71 -2.20 -8.47; Ru -2.73 1.70 -10.59; Ru 2.67 1.69 -10.61; Ru 0.35 -3.08 10.64; Ru 2.95 1.65 10.57; Ru -2.42 1.59 10.72; Ru -6.81 2.48 -8.47; Ru -3.71 -0.70 10.63; Ru 2.66 -2.98 -10.60; Ru -2.73 -2.99 -10.61; Ru 4.01 -0.65 -10.62; Ru -2.42 -3.08 10.69; Ru -4.09 -0.65 -10.60; Ru -1.39 4.03 -10.59; Ru 1.33 4.03 -10.60; Ru -1.03 4.01 10.70; Ru 3.08 -3.07 10.64; Ru 4.41 -0.73 10.66; Ru 1.67 4.02 10.71; Ru -5.01 1.64 10.66; Ru -5.45 1.69 -10.60; Ru 0.30 0.09 12.70; Ru -1.04 -2.26 12.68; Ru -1.03 2.42 12.70; Ru 1.67 -2.26 12.68; Ru -2.72 0.11 -12.70; Ru 3.01 0.09 12.66; Ru 1.68 2.42 12.69; Ru -4.08 2.48 -12.71; Ru 4.36 -2.26 12.70; Ru -5.09 0.07 12.68; Ru 5.72 0.10 12.69; Ru -6.43 2.42 12.70; Ru 6.74 -2.23 -12.70"}, "notes_on_the_results": {"doubts": ["A form that counts at the interface moves three or more of the host's atoms by over 0.6 Å in this narrow cell, so its energy may depend on the coverage. "]}, "run_times": ["relaxations with the learned potential PET-MAD, which propose the guest's sites, 3 runs (96 to 159 atoms): 176 to 897 s each on 16 vCPUs (AMD EPYC).", "r²SCAN relaxation, 5 runs (96 to 159 atoms): 108 to 1,031 s each on 8 vCPUs (AMD EPYC, Intel Xeon).", "r²SCAN single point, with a search for lower electronic states, in the DFT code, 8 runs (96 to 160 atoms): 428 to 1,425 s each on 16 vCPUs (AMD EPYC, Intel Xeon).", "PBEsol stresses of the perfect crystal, for its lattice, in the DFT code (2 atoms): 13 s on 16 vCPUs (AMD EPYC).", "PBEsol single point, with a search for lower electronic states, in the DFT code, 2 runs (96 atoms): 361 to 591 s each on 8 vCPUs (AMD EPYC).", "RPBE stresses of the perfect crystal, for its lattice, in the DFT code (2 atoms): 13 s on 16 vCPUs (AMD EPYC).", "RPBE single point, with a search for lower electronic states, in the DFT code, 2 runs (96 atoms): 391 to 592 s each on 8 vCPUs (AMD EPYC).", "r²SCAN relaxation, 14 runs (158 to 160 atoms): 376 to 1,221 s each on 16 vCPUs (AMD EPYC, Intel Xeon).", "r²SCAN single point, with a search for lower electronic states, in the DFT code, 3 runs (159 atoms): 54 to 86 s each on one H200.", "r²SCAN single point, with a search for lower electronic states, in the DFT code, 3 runs (159 to 160 atoms): 57 to 86 s each on one H100.", "PBEsol single point, with a search for lower electronic states, in the DFT code (160 atoms): 725 s on 16 vCPUs (Intel Xeon 6975P-C).", "PBEsol single point, with a search for lower electronic states, in the DFT code, 3 runs (159 atoms): 25 to 35 s each on one H200.", "RPBE single point, with a search for lower electronic states, in the DFT code (160 atoms): 666 s on 16 vCPUs (Intel Xeon 6975P-C).", "RPBE single point, with a search for lower electronic states, in the DFT code, 2 runs (159 to 160 atoms): 30 to 44 s each on one H100.", "r²SCAN relaxation, 3 runs (159 atoms): 18 to 20 s each on one H200.", "r²SCAN relaxation, 2 runs (159 to 160 atoms): 21 to 22 s each on one H100.", "RPBE single point, with a search for lower electronic states, in the DFT code, 2 runs (159 atoms): 40 to 42 s each on one H200.", "PBEsol single point, with a search for lower electronic states, in the DFT code (160 atoms): 42 s on one H100."]}